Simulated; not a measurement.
{"formula": "Mg2In3Ga4", "space_group": "C2/c", "property": "relaxed structure and formation energy", "method": {"name": "r²SCAN", "program": "dft", "known_error": "On alloys and other crystals with few anions or none in our tests, it missed measured formation enthalpies by 0.05 eV per atom and volumes by 1.5% on average. Its competing phases and elements may have used any of our builds. Put on one zero, their energies agreed within 0.13 meV per atom in nine of ten, but about one magnetic run in fifty ended in another state."}, "notes": ["DFT took every step of the relaxation. No distortion of lower symmetry was looked for, except any that an order of spins or orbitals brings, so the crystal may be unstable against one.", "The hull is built from a list of measured and predicted phases of these elements, in the same method. Most of those were relaxed by a learned potential and then loosely by DFT, which in a few left the potential's cell as it was.", "The states at the Fermi level are averaged over about 0.1 eV.", "A label such as In1 counts that element's sites, in the structure's order.", "The formation energy is relative to hcp Mg, tetragonal In and α-Ga.", "Our list of phases has no other structure of this formula, so none was compared."], "caution": "Some of these results are doubtful; see the notes after them.", "structure": {"cell": {"a": 15.001, "b": 9.481, "c": 5.505, "beta": 99.94}, "sites": [["Mg", "8f", 0.1259, 0.1253, 0.2883], ["In", "4e", 0, 0.88, 0.25], ["In", "8f", 0.1703, 0.4184, 0.5205], ["Ga", "8f", 0.0319, 0.3683, 0.0363], ["Ga", "8f", 0.2068, 0.1659, 0.8261]], "relaxed_in": "r²SCAN", "before_relaxation": {"source": "a calculated one from the Alexandria database", "space_group": "C2/c", "cell": {"a": 14.452, "b": 10.404, "c": 5.324, "beta": 99.93}, "sites": [["Mg", "8f", 0.1196, 0.1262, 0.3006], ["In", "4e", 0, 0.8814, 0.25], ["In", "8f", 0.165, 0.3902, 0.582], ["Ga", "8f", 0.0482, 0.3689, 0.0271], ["Ga", "8f", 0.2209, 0.1389, 0.8511]]}}, "values": {"formation_energy_eV_per_atom": 0.012, "energy_above_hull_meV_per_atom": 115, "cohesive_energy_eV_per_atom": 2.43, "band_gap_eV": 0.0, "states_at_fermi_level_per_eV_per_atom": 0.37, "unenhanced_sommerfeld_coefficient_mJ_per_K2_per_mol_of_atoms": 0.88, "density_g_per_cm3": 5.79, "volume_Å3_per_atom": 21.42, "magnetic_order": "none", "dimensions_of_bonding": 3, "is_polar": false, "nearest_neighbours_Å": {"Ga–Ga": 2.65, "In–Ga": 2.83, "Mg–Ga": 2.92}, "neighbours": {"Mg": "5 Ga at 2.92 to 3.34 Å and 5 In at 2.98 to 3.42 Å", "In1": "4 Ga (2 at 2.83 and 2 at 3.09 Å), 6 Mg (2 at 2.98, 2 at 3.23 and 2 at 3.42 Å) and 2 In at 3.57 Å", "In2": "6 Ga at 2.91 to 3.12 Å, 2 Mg at 3.08 and 3.09 Å and 2 In at 3.16 Å", "Ga1": "3 Ga (1 at 2.68, 1 at 2.69 and 1 at 3.13 Å), 4 In at 2.83 to 3.12 Å and 1 Mg at 2.92 Å", "Ga2": "1 Ga at 2.65 Å, 4 In at 2.92 to 3.09 Å and 4 Mg at 3.01 to 3.34 Å"}, "shortest_distances_of_other_pairs_Å": {"Mg–Mg": 3.64}, "lowest_mixture_of_other_formulas": [{"formula": "Mg2Ga5", "space_group": "I4/mmm", "share_of_atoms": 0.518, "formation_energy_eV_per_atom": -0.137, "structure_is_from": "the Materials Project"}, {"formula": "In", "share_of_atoms": 0.259}, {"formula": "MgInGa", "space_group": "F-43m", "share_of_atoms": 0.222, "formation_energy_eV_per_atom": -0.144, "structure_is_from": "Alexandria"}], "energy_above_that_mixture_meV_per_atom": 115}, "notes_on_the_results": {"notes": ["The crystal's relaxation moved far from the starting structure.", "No moments survive from a start with parallel spins."]}, "run_times": {"relaxation_and_ground_state": ["The learned potential PET-MAD, first guess at the structure, which DFT may not use (18 atoms): 19 s on 4 vCPUs (AMD EPYC).", "r²SCAN single point, 2 runs (18 atoms, 30 k-points, spin-polarised): 32 to 50 s each on 4 vCPUs (Intel Xeon).", "r²SCAN single point, 6 runs (18 atoms): from 3 s (80 k-points, light settings) to 24 s (96 k-points, spin-polarised, light settings) on 16 vCPUs, summing to 1.7 min.", "r²SCAN relaxation, 6 runs (18 atoms): from 15 s (36 k-points, 6 steps) to 2.3 min (243 k-points, 9 steps) on 16 vCPUs (Intel Xeon), summing to 6.6 min.", "r²SCAN single point with band energies (18 atoms, 135 k-points, bands at 164 k-points): 33 s on 16 vCPUs (Intel Xeon).", "Together these used 2.5 vCPU-hours."]}}